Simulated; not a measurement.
{"formula": "CeCdCl6", "space_group": "C2/m", "property": "spin–orbit splittings at the band edges", "method": {"name": "r²SCAN with spin–orbit coupling", "program": "dft", "known_error": "In our tests on 11 semiconductors with no atom heavier than tellurium, r²SCAN's split-off energies were typically 5% under the measured ones (in Carrier and Wei, arXiv:cond-mat/0403409), while its gaps are usually too narrow, and its spin splittings have had only one test against measurement (Sakano et al., arXiv:1205.3005)."}, "notes": ["The bands, and so the gap, were made self-consistent with spin–orbit coupling, with no atom moved.", "The crystal has an inversion, which with time reversal keeps every level twofold, so no band's spins are split.", "Coordinates of k are in the reciprocal axes of the conventional cell.", "The remaining notes are on the crystal's structure and ground state.", "The gap of a halide in r²SCAN+rVV10 is typically 25 to 35% too narrow, by our tests."], "structure": {"cell": {"a": 6.506, "b": 10.953, "c": 6.502, "beta": 107.71}, "sites": [["Ce", "2a", 0, 0, 0], ["Cd", "2d", 0, 0.5, 0.5], ["Cl", "4i", 0.2487, 0, 0.7532], ["Cl", "8j", 0.2478, 0.3355, 0.7465]], "relaxed_in": "r²SCAN+rVV10", "starting_structure": "a calculated one from the Alexandria database"}, "values": {"r²SCAN_gap_without_the_coupling_eV": 1.59, "r²SCAN_gap_with_the_coupling_eV": 1.5, "valence_top_at": "zone-boundary point k = (0, 1, 0)", "conduction_bottom_at": "Γ", "valence_spin_splitting_meV": 0, "valence_spin_splitting_coefficient_α_eV_Å": 0, "conduction_spin_splitting_meV": 0, "conduction_spin_splitting_coefficient_α_eV_Å": 0}, "ground_state": {"method": "r²SCAN+rVV10", "program": "dft", "energy_above_hull_meV_per_atom": 54, "magnetic_order": "none"}, "notes_on_the_results": {"notes": ["Without the coupling, neither edge is a threefold level that lies clear of the other bands, so no split-off energy is given."]}, "run_times": {"this_property": ["r²SCAN single point, 2 runs (8 atoms): 13 s (45 k-points) and 22 s (192 k-points) on 4 vCPUs (Intel Xeon).", "r²SCAN single point with band energies, 2 runs (8 atoms, 45 k-points): 11 s (bands at 32 k-points) and 21 s (bands at 108 k-points) on 4 vCPUs (Intel Xeon).", "r²SCAN+SOC single point with band energies (8 atoms, 45 k-points, with a search for the band edges over many further k-points): 19 s on 16 vCPUs (Intel Xeon).", "Together these used 9.5 vCPU-minutes."]}}